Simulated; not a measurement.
{"fragment": "SiClN(CH3)2", "formula": "SiC2H6NCl", "face": "NbSi₂(10-12)", "about": "Part of a network of reactions for the thermal atomic layer deposition of NbSi2 on itself. The slab was cut from the crystal at rev-vdW-DF2's lattice (a = 4.810, c = 6.607 Å), and is 7.6 Å thick, with its lowest 52% of atoms held and Si outermost. In rev-vdW-DF2 it had the lowest surface energy, by only 1 to 3%, of 24 endings of 6 low-index faces that aren't polar, each in its smallest cell, at chemical potentials midway between those of the film's equilibria with its two neighbouring solids. In rev-vdW-DF2's tests of this slab with Cl, CO and an adatom, a finer k-mesh than the energies' moved an energy of adsorption by up to 0.006 eV (0.5%), a wider cell (where the site was the same) by 0.01 eV (1.0%), and more held layers by 0.03 eV (2.5%), where the percentages are of those energies' mean size.", "method": "Plane-wave PAW DFT. rev-vdW-DF2 made the structures and vibrations, from starts that learned potentials proposed, and r²SCAN+rVV10, optB88-vdW and RPBE are single points on those structures. optB88-vdW is close kin to rev-vdW-DF2, so their agreement shows little, and RPBE has no dispersion, so it binds large fragments too weakly. A star marks what is adsorbed. Each fragment is alone in its cell on a clean face, where a film that grows is crowded and rough. Energies are electronic, with no zero-point energy unless they say so. The slab is Nb27Si60, with its lowest 45 atoms held, in a cell of 1.53 nm² by 25 Å, with a dipole correction. Its k-mesh is 2×2 shifted for structures and 3×3 shifted for energies, which are extrapolated from a Gaussian smearing of 0.2 eV. Each energy had a search for lower electronic states. rev-vdW-DF2's also tested for a magnet, and the other methods have spin only where it found one. Free molecules and solids were relaxed in rev-vdW-DF2 too, in cells and meshes of their own, and each method has one cutoff for them and the slab. Atoms count as bonded within 1.22 times the sum of their covalent radii plus 0.1 Å, and hollows of different stacking aren't told apart. Wavenumbers are with the slab held still, so by the reduced mass the stretch of a bond to one of its atoms is too low, by up to about half where that atom is much the lighter.", "search": "The learned potential PET-MAD relaxed 112 starts, which were made by docking it at random sites. It then tried 96 changes to the lowest. Another learned potential relaxed 144 more starts. DFT relaxed 5 of the proposed structures.", "known_errors": ["Against 9 binding energies of H, O and small molecules on Ru, Rh and Ir, derived from measurements, the mean absolute error was 0.33 eV (29% of the mean size) in rev-vdW-DF2, 0.49 (43%) in r²SCAN+rVV10, 0.33 (29%) in optB88-vdW and 0.29 (25%) in RPBE. In rev-vdW-DF2, all of them were too strong. RPBE's error is mostly that of NH₃ and two alkanes, which it binds too weakly or not at all. In rev-vdW-DF2, 7 differences between them of over 0.2 eV (0.61 on average) were 25% off, and 100% had the right sign. So rev-vdW-DF2 missed our pass mark (0.2 eV and 25%, with differences under 50% off and 85% right in sign). Trends between faces are barely tested. No measured case had a halogen, a precursor or a large ligand, or was on Mo or a compound.", "A random 75 early fragments were searched again, about three times as hard and from another seed. In rev-vdW-DF2 that found a state over 0.1 eV lower (3% of a mean formation energy) in 6 of them, by at most 0.8 eV. The larger ones among them had had about 50 to 65 starts on PET-MAD, where later ones have 112."], "first_starts_that_became_something_else_on_PET-MAD": {"SiN(CH3)2* + Cl*": 7}, "formation_energy_eV": {"reaction": "2 CH4(g) + NH3(g) + SiH4(g) + HCl(g) → SiClN(CH3)2* + 5 H2(g)", "rev-vdW-DF2": -0.78, "r²SCAN+rVV10": -0.57, "optB88-vdW": -0.71, "RPBE": 0.98, "range": "1.76 eV, 232% of their mean size (0.21 eV without RPBE)", "signs": "differ, but only by RPBE's"}, "in_rev-vdW-DF2": {"bonded": "N to 1 Si; Si to 2 Nb and 1 Si", "bonds_to_the_slab_Å": {"N5–Si(s)": [1.95], "Si10–Si(s)": [2.5], "Si10–Nb(s)": [2.62, 2.63]}, "own_bonds_Å": {"C1–N5": 1.49, "N5–C6": 1.48, "N5–Si10": 1.93, "Si10–Cl11": 2.13}, "bader_charge_e": -0.65, "bader_charges_e": {"C1": 0.28, "N5": -1.49, "C6": 0.28, "Si10": 0.88, "Cl11": -0.75}, "work_function_eV": {"clean": 4.98, "with_it": 4.59}, "d_band_centre_of_the_bonded_atoms_when_clean_eV": 0.6, "largest_move_of_a_slab_atom_Å": 0.09, "poses_and_their_eV_above_it_on_the_structures_mesh": [["N to 1 Si; Si to 2 Nb and 1 Si", 0.0], ["N to 1 Si; Si to 2 Nb and 1 Si", 0.13], ["N to 1 Si; Si to 1 Nb and 2 Si", 0.38], ["N to 1 Nb; Si to 1 Nb and 2 Si", 0.4], ["N to 1 Nb; Si to 2 Nb and 1 Si", 0.49]], "structure_Å": "C1 0.00 0.00 2.38; H2 0.97 -0.05 1.86; H3 -0.34 -1.02 2.61; H4 0.11 0.57 3.32; N5 -1.00 0.69 1.52; C6 -2.28 0.76 2.27; H7 -2.65 -0.25 2.46; H8 -3.02 1.32 1.69; H9 -2.11 1.28 3.23; Si10 -0.37 2.29 0.65; Cl11 -0.20 3.53 2.37; Si(s) -1.13 0.11 -0.34; Nb(s) -1.83 2.49 -1.51; Nb(s) 1.24 1.31 -1.18"}, "run_times": ["a search for a fragment's poses with the learned potential PET-MAD (98 atoms): 1,173 s on 16 vCPUs (Intel Xeon).", "relaxations with a learned potential, and not DFT (98 atoms): 43 s on one shared H100.", "rev-vdW-DF2 relaxation of a slab, 6 runs (87 to 98 atoms): 33 to 252 s each on 16 vCPUs (AMD EPYC, Intel Xeon).", "rev-vdW-DF2 single point on a slab, with a search for lower electronic states, 3 runs (87 to 98 atoms): 16 to 671 s each on 16 vCPUs (AMD EPYC, Intel Xeon).", "r²SCAN+rVV10 single point on a slab, with a search for lower electronic states, 2 runs (87 to 98 atoms): 89 to 158 s each on 16 vCPUs (AMD EPYC).", "optB88-vdW single point on a slab, with a search for lower electronic states, 2 runs (87 to 98 atoms): 48 to 256 s each on 16 vCPUs (AMD EPYC, Intel Xeon).", "RPBE single point on a slab, with a search for lower electronic states, 2 runs (87 to 98 atoms): 24 to 47 s each on 16 vCPUs (AMD EPYC).", "rev-vdW-DF2 force constants of an adsorbate by finite differences in the DFT code, 2 runs (98 atoms): 402 to 493 s each on 16 vCPUs (AMD EPYC)."]}